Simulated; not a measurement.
{"formula": "Sr2CuAl2", "space_group": "Immm", "property": "electric field gradients and quadrupole couplings", "method": {"name": "r²SCAN", "program": "dft", "known_error": "In our tests on 74 crystals, 83 quadrupole couplings of various elements lay typically 10% from the measured ones, and within 25% four times in five, though small ones can be far off."}, "notes": ["The gradients are for atoms at rest. Vzz is the tensor's principal value of largest size. A coupling is the size of eQVzz/h, for the isotope's tabulated quadrupole moment Q (Stone, IAEA, INDC(NDS)-0833, 2021)."], "caution": "Some of these results are doubtful; see the notes after them.", "values": {"sites": {"Sr": {"Vzz_1e21_V_per_m2": 3.82, "asymmetry": 0.83, "isotope": "87Sr", "quadrupole_coupling_size_MHz": 28.1, "highest_NQR_line_MHz": 4.42}, "Cu": {"Vzz_1e21_V_per_m2": 2.08, "asymmetry": 0.81, "Vzz_axis": "along c", "isotope": "63Cu", "quadrupole_coupling_size_MHz": 11.1, "highest_NQR_line_MHz": 6.11}, "Al": {"Vzz_1e21_V_per_m2": -1.42, "asymmetry": 0.34, "isotope": "27Al", "quadrupole_coupling_size_MHz": 5.03, "highest_NQR_line_MHz": 1.48}}}, "structure": {"cell": {"a": 4.509, "b": 5.558, "c": 10.468}, "sites": [["Sr", "4i", 0, 0, 0.3089], ["Cu", "2b", 0, 0.5, 0.5], ["Al", "4g", 0, 0.2363, 0]], "relaxed_in": "r²SCAN", "starting_structure": "a calculated one from the Alexandria database"}, "ground_state": {"method": "r²SCAN", "program": "dft", "energy_above_hull_meV_per_atom": 101, "magnetic_order": "none"}, "notes_on_the_results": {"notes": ["By Löwdin's projections, Cu's d orbitals hold 9.71 electrons, and dxy + dx²−y² − (dxz + dyz)/2 − dz² is −0.08, with z along the axis of Vzz. These counts move charge from anions to cations, so they compare only between sites with like neighbours, and to about 0.03 electron. A positive imbalance makes Vzz more positive, but uneven p orbitals, which aren't counted, often outweigh it.", "At Sr and Al, a coarser mesh of k-points may change the gradient by up to a quarter, or by 0.04 × 10²¹ V/m² where it is small.", "Where the asymmetry is near 1, Vzz's sign and axis say little."]}, "run_times": {"this_property": ["r²SCAN single point with electric field gradients (5 atoms, 3,072 k-points): 16 s on 16 vCPUs (Intel Xeon).", "r²SCAN single point with electric field gradients (5 atoms, 1,568 k-points): 31 s on 4 vCPUs (Intel Xeon).", "r²SCAN single point (5 atoms, 768 k-points): 10 s on 4 vCPUs (AMD EPYC).", "Together these used 7.0 vCPU-minutes."]}}